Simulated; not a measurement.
{"formula": "YMg3Ru", "space_group": "P2_1/m", "property": "electric field gradients and quadrupole couplings", "method": {"name": "r²SCAN", "program": "dft", "known_error": "In our tests on 74 crystals, 83 quadrupole couplings of various elements lay typically 10% from the measured ones, and within 25% four times in five, though small ones can be far off."}, "notes": ["The gradients are for atoms at rest. Vzz is the tensor's principal value of largest size. A coupling is the size of eQVzz/h, for the isotope's tabulated quadrupole moment Q (Stone, IAEA, INDC(NDS)-0833, 2021). A site's number counts its element's sites in the structure's order."], "caution": "Some of these results are doubtful; see the notes after them.", "structure": {"cell": {"a": 5.265, "b": 5.914, "c": 7.302, "beta": 105.08}, "sites": [["Y", "2e", 0.1057, 0.25, 0.4143], ["Mg", "2e", 0.0047, 0.25, 0.8843], ["Mg", "4f", 0.4877, 0.5032, 0.7904], ["Ru", "2e", 0.6563, 0.25, 0.5328]], "relaxed_in": "r²SCAN", "starting_structure": "a calculated one from the Alexandria database"}, "values": {"sites": {"Y": {"Vzz_1e21_V_per_m2": 7.93, "asymmetry": 0.52}, "Mg1": {"Vzz_1e21_V_per_m2": -1.64, "asymmetry": 0.2, "Vzz_axis": "towards a neighbouring Ru", "isotope": "25Mg", "quadrupole_coupling_size_MHz": 7.88, "highest_NQR_line_MHz": 2.35}, "Mg2": {"Vzz_1e21_V_per_m2": 1.1, "asymmetry": 0.39, "Vzz_axis": "at 90° to its shortest bond (to Ru)", "isotope": "25Mg", "quadrupole_coupling_size_MHz": 5.3, "highest_NQR_line_MHz": 1.55}, "Ru": {"Vzz_1e21_V_per_m2": 11.5, "asymmetry": 0.3, "isotope": "101Ru", "quadrupole_coupling_size_MHz": 128, "highest_NQR_line_MHz": 37.6}}}, "ground_state": {"method": "r²SCAN", "program": "dft", "energy_above_hull_meV_per_atom": 39, "magnetic_order": "none"}, "notes_on_the_results": {"notes": ["At Y and Ru, a coarser mesh of k-points may change the gradient by up to a quarter, or by 0.04 × 10²¹ V/m² where it is small."]}, "run_times": {"this_property": ["r²SCAN single point with electric field gradients, 2 runs (10 atoms): 18 s (840 k-points) and 27 s (1,760 k-points) on 16 vCPUs (AMD EPYC)."]}}